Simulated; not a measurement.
{"formula": "AgC6F5", "space_group": "Cmcm", "property": "infrared spectrum", "method": {"name": "r²SCAN+rVV10, from the harmonic vibrations at Γ and the Born charges, with the response to a field in r²SCAN", "program": "dft", "known_error": "In our tests of r²SCAN on 200 measured infrared and Raman lines of 41 crystals, half of the frequencies were within 1.6% and nine in ten within 7%, soft ones worst, but no intensity was compared with a measurement."}, "notes": ["By symmetry, the optical modes are 11Ag + 11B1g + 4B2g + 7B3g, seen in Raman spectra alone; 8B1u + 12B2u + 11B3u, seen in infrared spectra alone; and 5Au, seen in neither.", "Only a few kinds of bond are examined in naming a mode's motion, so it may also stretch others.", "The lines are at their harmonic, transverse frequencies. Stability away from Γ wasn't calculated. Intensities are areas, averaged over directions and for a mole of the formula as it's written. A relative one has the largest as 100, and is null where symmetry forbids the line. Brackets give the direction of the field that is absorbed. Only the main shares of the kinetic energy are given.", "The remaining notes are on the crystal's structure and ground state.", "r²SCAN+rVV10 puts Cu's and Ag's filled d levels too high, so such a compound's gap is typically 1 to 2 eV too narrow, and can close."], "values": {"infrared_active_lines": 31, "strongest_line_cm-1": 1440, "its_intensity_km_per_mol": 974, "total_intensity_km_per_mol": 2815, "highest_polar_longitudinal_frequency_cm-1": 1642, "lines": [{"frequency_cm-1": 35, "symmetry": "B1g", "relative_intensity": null, "raman_active": true, "kinetic_energy": "F 72%, C 28%", "motion": "shifts C₆F₅ groups"}, {"frequency_cm-1": 37, "symmetry": "Au", "relative_intensity": null, "raman_active": false, "kinetic_energy": "F 81%", "motion": "turns C₆F₅ groups"}, {"frequency_cm-1": 50, "symmetry": "B1u (∥ c)", "relative_intensity": 0, "raman_active": false, "kinetic_energy": "Ag 68%, F 22%"}, {"frequency_cm-1": 52, "symmetry": "B3u (∥ a)", "relative_intensity": 0, "raman_active": false, "kinetic_energy": "F 62%, Ag 25%", "motion": "turns C₆F₅ groups"}, {"frequency_cm-1": 71, "symmetry": "Au", "relative_intensity": null, "raman_active": false, "kinetic_energy": "Ag 95%"}, {"frequency_cm-1": 90, "symmetry": "B1u (∥ c)", "relative_intensity": 0, "raman_active": false, "kinetic_energy": "F 50%, Ag 36%", "motion": "turns C₆F₅ groups"}, {"frequency_cm-1": 99, "symmetry": "B1g", "relative_intensity": null, "raman_active": true, "kinetic_energy": "F 69%, C 31%", "motion": "turns C₆F₅ groups"}, {"frequency_cm-1": 109, "symmetry": "B3g", "relative_intensity": null, "raman_active": true, "kinetic_energy": "F 81%, C 19%", "motion": "turns C₆F₅ groups"}, {"frequency_cm-1": 114, "symmetry": "Ag", "relative_intensity": null, "raman_active": true, "kinetic_energy": "F 64%, C 36%", "motion": "shifts C₆F₅ groups"}, {"frequency_cm-1": 127, "symmetry": "B2g", "relative_intensity": null, "raman_active": true, "kinetic_energy": "F 90%", "motion": "bends C₆F₅ groups"}, {"frequency_cm-1": 128, "symmetry": "B3u (∥ a)", "relative_intensity": 0, "raman_active": false, "kinetic_energy": "F 45%, Ag 36%, C 19%"}, {"frequency_cm-1": 129, "symmetry": "B2u (∥ b)", "relative_intensity": 0, "raman_active": false, "kinetic_energy": "Ag 75%, F 16%"}, {"frequency_cm-1": 141, "symmetry": "B2g", "relative_intensity": null, "raman_active": true, "kinetic_energy": "F 91%", "motion": "turns C₆F₅ groups"}, {"frequency_cm-1": 147, "symmetry": "B1u (∥ c)", "relative_intensity": 0, "raman_active": false, "kinetic_energy": "F 61%, Ag 36%"}, {"frequency_cm-1": 154, "symmetry": "B3g", "relative_intensity": null, "raman_active": true, "kinetic_energy": "F 69%, C 31%", "motion": "shifts C₆F₅ groups"}, {"frequency_cm-1": 190, "symmetry": "Au", "relative_intensity": null, "raman_active": false, "kinetic_energy": "F 95%", "motion": "bends C₆F₅ groups"}, {"frequency_cm-1": 213, "symmetry": "B1u (∥ c)", "relative_intensity": 0, "raman_active": false, "kinetic_energy": "F 87%", "motion": "bends C₆F₅ groups"}, {"frequency_cm-1": 214, "symmetry": "B2u (∥ b)", "relative_intensity": 0, "raman_active": false, "kinetic_energy": "Ag 81%, F 15%"}, {"frequency_cm-1": 215, "symmetry": "B3g", "relative_intensity": null, "raman_active": true, "kinetic_energy": "F 96%", "motion": "bends C₆F₅ groups"}, {"frequency_cm-1": 257, "symmetry": "B3g", "relative_intensity": null, "raman_active": true, "kinetic_energy": "C 65%, F 35%", "motion": "bends C₆F₅ groups"}, {"frequency_cm-1": 266, "symmetry": "B1u (∥ c)", "relative_intensity": 0, "raman_active": false, "kinetic_energy": "C 65%, F 27%", "motion": "bends C₆F₅ groups"}, {"frequency_cm-1": 271, "symmetry": "B1g", "relative_intensity": null, "raman_active": true, "kinetic_energy": "F 98%", "motion": "bends C₆F₅ groups"}, {"frequency_cm-1": 272, "symmetry": "B3u (∥ a)", "relative_intensity": 0, "raman_active": false, "kinetic_energy": "F 98%", "motion": "bends C₆F₅ groups"}, {"frequency_cm-1": 277, "symmetry": "Ag", "relative_intensity": null, "raman_active": true, "kinetic_energy": "F 96%", "motion": "bends C₆F₅ groups"}, {"frequency_cm-1": 277, "symmetry": "B2u (∥ b)", "relative_intensity": 0, "raman_active": false, "kinetic_energy": "F 95%", "motion": "bends C₆F₅ groups"}, {"frequency_cm-1": 310, "symmetry": "B1g", "relative_intensity": null, "raman_active": true, "kinetic_energy": "F 91%", "motion": "bends C₆F₅ groups"}, {"frequency_cm-1": 314, "symmetry": "B3u (∥ a)", "relative_intensity": 0, "raman_active": false, "kinetic_energy": "F 91%", "motion": "bends C₆F₅ groups"}, {"frequency_cm-1": 347, "symmetry": "B2u (∥ b)", "relative_intensity": 0, "raman_active": false, "kinetic_energy": "F 82%, C 16%", "motion": "bends C₆F₅ groups"}, {"frequency_cm-1": 347, "symmetry": "Ag", "relative_intensity": null, "raman_active": true, "kinetic_energy": "F 83%, C 17%", "motion": "bends C₆F₅ groups"}, {"frequency_cm-1": 390, "symmetry": "B3g", "relative_intensity": null, "raman_active": true, "kinetic_energy": "C 86%", "motion": "bends C₆F₅ groups"}, {"frequency_cm-1": 406, "symmetry": "B1u (∥ c)", "relative_intensity": 1, "raman_active": false, "kinetic_energy": "C 82%", "motion": "bends C₆F₅ groups"}, {"frequency_cm-1": 411, "symmetry": "Au", "relative_intensity": null, "raman_active": false, "kinetic_energy": "C 85%", "motion": "bends C₆F₅ groups"}, {"frequency_cm-1": 411, "symmetry": "B2g", "relative_intensity": null, "raman_active": true, "kinetic_energy": "C 85%", "motion": "bends C₆F₅ groups"}, {"frequency_cm-1": 449, "symmetry": "B1g", "relative_intensity": null, "raman_active": true, "kinetic_energy": "F 68%, C 32%", "motion": "bends C₆F₅ groups"}, {"frequency_cm-1": 450, "symmetry": "B3u (∥ a)", "relative_intensity": 0, "raman_active": false, "kinetic_energy": "F 69%, C 31%", "motion": "bends C₆F₅ groups"}, {"frequency_cm-1": 486, "symmetry": "Ag", "relative_intensity": null, "raman_active": true, "kinetic_energy": "F 67%, C 33%", "motion": "bends C₆F₅ groups"}, {"frequency_cm-1": 487, "symmetry": "B2u (∥ b)", "relative_intensity": 0, "raman_active": false, "kinetic_energy": "F 67%, C 32%", "motion": "bends C₆F₅ groups"}, {"frequency_cm-1": 585, "symmetry": "B2u (∥ b)", "relative_intensity": 0, "raman_active": false, "kinetic_energy": "F 83%, C 17%", "motion": "bends C₆F₅ groups"}, {"frequency_cm-1": 586, "symmetry": "Ag", "relative_intensity": null, "raman_active": true, "kinetic_energy": "F 84%, C 16%", "motion": "bends C₆F₅ groups"}, {"frequency_cm-1": 603, "symmetry": "B3g", "relative_intensity": null, "raman_active": true, "kinetic_energy": "C 97%", "motion": "bends C₆F₅ groups"}, {"frequency_cm-1": 608, "symmetry": "B1u (∥ c)", "relative_intensity": 0, "raman_active": false, "kinetic_energy": "C 96%", "motion": "bends C₆F₅ groups"}, {"frequency_cm-1": 667, "symmetry": "B2g", "relative_intensity": null, "raman_active": true, "kinetic_energy": "C 96%", "motion": "bends C₆F₅ groups"}, {"frequency_cm-1": 667, "symmetry": "Au", "relative_intensity": null, "raman_active": false, "kinetic_energy": "C 96%", "motion": "bends C₆F₅ groups"}, {"frequency_cm-1": 725, "symmetry": "B3g", "relative_intensity": null, "raman_active": true, "kinetic_energy": "C 98%", "motion": "bends C₆F₅ groups"}, {"frequency_cm-1": 726, "symmetry": "B1u (∥ c)", "relative_intensity": 0, "raman_active": false, "kinetic_energy": "C 98%", "motion": "bends C₆F₅ groups"}, {"frequency_cm-1": 739, "symmetry": "B1g", "relative_intensity": null, "raman_active": true, "kinetic_energy": "C 83%, F 17%", "motion": "bends C₆F₅ groups"}, {"frequency_cm-1": 744, "symmetry": "B3u (∥ a)", "relative_intensity": 0, "raman_active": false, "kinetic_energy": "C 84%, F 16%", "motion": "bends C₆F₅ groups"}, {"frequency_cm-1": 757, "symmetry": "Ag", "relative_intensity": null, "raman_active": true, "kinetic_energy": "C 65%, F 35%", "motion": "stretches Ag–C"}, {"frequency_cm-1": 758, "symmetry": "B2u (∥ b)", "relative_intensity": 5, "raman_active": false, "kinetic_energy": "C 65%, F 35%", "motion": "stretches Ag–C"}, {"frequency_cm-1": 956, "symmetry": "B3u (∥ a)", "relative_intensity": 57, "raman_active": false, "kinetic_energy": "C 55%, F 45%"}, {"frequency_cm-1": 972, "symmetry": "B1g", "relative_intensity": null, "raman_active": true, "kinetic_energy": "C 56%, F 44%", "motion": "stretches C–C"}, {"frequency_cm-1": 1060, "symmetry": "B2u (∥ b)", "relative_intensity": 38, "raman_active": false, "kinetic_energy": "C 66%, F 34%"}, {"frequency_cm-1": 1074, "symmetry": "Ag", "relative_intensity": null, "raman_active": true, "kinetic_energy": "C 68%, F 32%"}, {"frequency_cm-1": 1105, "symmetry": "B1g", "relative_intensity": null, "raman_active": true, "kinetic_energy": "C 66%, F 34%", "motion": "stretches C–F"}, {"frequency_cm-1": 1136, "symmetry": "B3u (∥ a)", "relative_intensity": 2, "raman_active": false, "kinetic_energy": "C 67%, F 33%", "motion": "stretches C–F"}, {"frequency_cm-1": 1253, "symmetry": "Ag", "relative_intensity": null, "raman_active": true, "kinetic_energy": "C 83%, F 17%", "motion": "stretches C–F"}, {"frequency_cm-1": 1255, "symmetry": "B2u (∥ b)", "relative_intensity": 5, "raman_active": false, "kinetic_energy": "C 84%, F 16%", "motion": "stretches C–F"}, {"frequency_cm-1": 1336, "symmetry": "B2u (∥ b)", "relative_intensity": 12, "raman_active": false, "kinetic_energy": "C 89%", "motion": "stretches C–F"}, {"frequency_cm-1": 1346, "symmetry": "Ag", "relative_intensity": null, "raman_active": true, "kinetic_energy": "C 89%", "motion": "stretches C–F"}, {"frequency_cm-1": 1361, "symmetry": "B1g", "relative_intensity": null, "raman_active": true, "kinetic_energy": "C 100%", "motion": "stretches C–C antisymmetrically"}, {"frequency_cm-1": 1365, "symmetry": "B3u (∥ a)", "relative_intensity": 2, "raman_active": false, "kinetic_energy": "C 100%", "motion": "stretches C–C antisymmetrically"}, {"frequency_cm-1": 1440, "symmetry": "B3u (∥ a)", "relative_intensity": 100, "raman_active": false, "kinetic_energy": "C 95%"}, {"frequency_cm-1": 1451, "symmetry": "B1g", "relative_intensity": null, "raman_active": true, "kinetic_energy": "C 94%"}, {"frequency_cm-1": 1513, "symmetry": "Ag", "relative_intensity": null, "raman_active": true, "kinetic_energy": "C 90%", "motion": "stretches C–F"}, {"frequency_cm-1": 1516, "symmetry": "B2u (∥ b)", "relative_intensity": 50, "raman_active": false, "kinetic_energy": "C 90%", "motion": "stretches C–F"}, {"frequency_cm-1": 1626, "symmetry": "B1g", "relative_intensity": null, "raman_active": true, "kinetic_energy": "C 99%", "motion": "stretches C–C"}, {"frequency_cm-1": 1631, "symmetry": "B3u (∥ a)", "relative_intensity": 2, "raman_active": false, "kinetic_energy": "C 99%", "motion": "stretches C–C"}, {"frequency_cm-1": 1639, "symmetry": "B2u (∥ b)", "relative_intensity": 10, "raman_active": false, "kinetic_energy": "C 99%", "motion": "stretches C–C"}, {"frequency_cm-1": 1644, "symmetry": "Ag", "relative_intensity": null, "raman_active": true, "kinetic_energy": "C 99%", "motion": "stretches C–C"}]}, "structure": {"cell": {"a": 9.677, "b": 11.279, "c": 5.517}, "sites": [["Ag", "4a", 0, 0, 0], ["C", "4c", 0, 0.1503, 0.25], ["C", "4c", 0, 0.4008, 0.25], ["C", "8g", 0.1216, 0.2168, 0.25], ["C", "8g", 0.1239, 0.3393, 0.25], ["F", "4c", 0, 0.5186, 0.25], ["F", "8g", 0.2429, 0.3996, 0.25], ["F", "8g", 0.245, 0.1619, 0.25]], "relaxed_in": "r²SCAN+rVV10", "starting_structure": "a measured one from the Crystallography Open Database"}, "ground_state": {"method": "r²SCAN+rVV10", "program": "dft", "energy_above_hull_meV_per_atom": 391, "magnetic_order": "none"}, "notes_on_the_results": {"notes": ["The Born charges, as means over directions and each element's atoms, are 0.71 for Ag, 0.53 for C and −0.78 for F. A line's dipole needn't follow from the mean Born charges, since their principal values run from −0.77 to 2.32 for C and from −2.18 to −0.13 for F."]}, "run_times": {"this_property": ["r²SCAN+rVV10 finite-difference Γ-point phonons with their ground state (24 atoms, 32 k-points): 86 s on 16 vCPUs (AMD EPYC).", "r²SCAN DFPT permittivity and Born charges with their ground state (24 atoms, 32 k-points, further k-points of its own for the field's response): 15 s on 16 vCPUs (AMD EPYC).", "Together these used 27 vCPU-minutes."]}}